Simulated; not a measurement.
{"formula": "AuAsP2O8", "space_group": "C2/m", "property": "orbital make-up of the electronic states", "method": {"name": "r²SCAN, with Löwdin's projections of the states", "program": "our DFT code", "known_error": "In our tests on 61 crystals, our DFT code and VASP agreed within 0.05 eV on a centre and 1 point on a share nine times in ten, but another choice of orbitals often changes a share by 10 to 60% of itself, and typically moves a centre by 0.1 eV, or by 0.3 for an early metal's d and 0.7 for a metal's p."}, "notes": ["Our DFT code projects the states on free atoms' orbitals, made orthogonal by Löwdin's method, and our own script averages over energy, so counts and shares are approximate.", "A shell's centre is the mean energy of the middle 80% of its filled states, over all its element's atoms, and its marks are the means around their 10% and 90% points. Its count includes its share of the bonds, so a formally empty shell has one too.", "Energies are from the valence-band top, and states are counted down to −12 eV, or −17 for As 4s. A shell may have gaps between its marks, so its centre is a mean and needn't be a level. Weight in a distant band can pull a mark far out, and the centre too.", "The shares of the highest filled and the lowest empty state are means over any states that are degenerate with them. Those within 0.3 eV can differ, since a flatter band nearby can outweigh that state.", "The rest of the states lies in shells that aren't named, such as most elements' outer s, or in no orbital, as between the atoms. Most metals' empty p shells aren't projected on, so their neighbours' counts and shares take in part of that weight.", "These states are calculated without spin–orbit coupling, which would split Au 5d.", "The remaining notes are on the crystal's structure and ground state.", "In our tests on compounds of Rh, Ir, Pd, Pt or Au with oxygen or a halogen, the gap in r²SCAN was typically 30 to 50% narrower than HSE06's, which may itself be too wide.", "With spin–orbit coupling a gap in r²SCAN is usually too narrow, so it needn't be nearer the real one than the gap without."], "caution": "Some of these results are doubtful; see the notes after them.", "structure": {"cell": {"a": 7.888, "b": 5.004, "c": 8.444, "beta": 99.98}, "sites": [["Au", "2a", 0, 0, 0], ["As", "2c", 0, 0, 0.5], ["P", "4i", 0.3206, 0, 0.3192], ["O", "4i", 0.2163, 0, 0.4584], ["O", "4i", 0.2267, 0, 0.1517], ["O", "8j", 0.0585, 0.2512, 0.6552]], "relaxed_in": "r²SCAN", "starting_structure": "a calculated one from the Alexandria database"}, "values": {"filled_shells": {"Au 5d": {"electrons_per_atom": 9.6, "centre_eV": -0.78, "lower_mark_eV": -3.5, "upper_mark_eV": -0.1}, "As 4s": {"electrons_per_atom": 0.6, "centre_eV": -13.43, "lower_mark_eV": -14.6, "upper_mark_eV": -7.6}, "As 4p": {"electrons_per_atom": 1.2, "centre_eV": -9.58, "lower_mark_eV": -11.4, "upper_mark_eV": -5.7}, "P 3p": {"electrons_per_atom": 1.0, "centre_eV": -7.04, "lower_mark_eV": -9.8, "upper_mark_eV": -3.6}, "O 2p": {"electrons_per_atom": 4.9, "centre_eV": -4.69, "lower_mark_eV": -9.0, "upper_mark_eV": -2.3}}, "shares_within_0.3_eV_of_the_valence_band_top_percent": {"Au 5d": 63, "O 2p": 20, "P 3p": 1, "the rest": 16}, "shares_within_0.3_eV_of_the_conduction_band_bottom_percent": {"As 4s": 37, "O 2p": 27, "P 3p": 8, "Au 5d": 1, "the rest": 28}, "shares_of_the_highest_filled_state_percent": {"Au 5d": 58, "O 2p": 12, "the rest": 30}, "shares_of_the_lowest_empty_state_percent": {"As 4s": 32, "O 2p": 23, "Au 5d": 4, "P 3p": 3, "the rest": 37}}, "ground_state": {"method": "r²SCAN", "program": "our DFT code", "energy_above_hull_meV_per_atom": 49, "magnetic_order": "none"}, "notes_on_the_results": {"notes": ["What a shell has below the lowest energy that is counted, as in the 2s bands of N, O and F, is left out, so its count can be short. That limit may run through a band here, so the marks and centres of As 4p may depend on it."]}, "run_times": {"this_property": ["Our DFT code, r²SCAN single point with density of states (12 atoms, 108 k-points, 1,183-point k-mesh for the density of states): 20 s on 16 vCPUs (AMD EPYC)."]}}